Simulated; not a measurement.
{"material": "Ag(111) on Zr-ended CaZrO₃(010) (orthorhombic perovskite structure)", "family": "metal films on oxides and halides", "design": {"metal": "Ag(111)", "substrate": "CaZrO3(010):Zr"}, "interface": "Ag(111) on Zr-ended CaZrO₃(010) (orthorhombic perovskite structure)", "metal_structure": "fcc", "model": "A clean film on a clean face, at 0 K. It is strained to a common cell with at least six of its atoms to a layer, and never to a smaller one or a multiple of that, even where the two lattices match, so it usually meets the face at many different sites. The work of adhesion is the work to part them, or twice the metal's surface energy if that is less. The contact angle follows from it by the Young–Dupré equation.", "method": "r²SCAN+rVV10 with PAW at 450 eV, in the DFT code. The learned potential PET-MAD searched for the face's reconstruction and the film's placing, and DFT relaxed the lowest that it found, with the ceramic's lower half held and the film's outer layers rigid. There is no dipole correction. Each material's crystal and surface energy, and an insulator's band edges, were calculated once beforehand, and aren't among this design's timed runs.", "check_against_measurements": {"summary": "The work of adhesion was compared with published wetting, mostly read at second hand (Harding 1970, Ogino 1973, Li 1992, Gladkikh 2015, and others). Nearly all is of liquid drops, whose works were divided by 0.78, the median ratio of the liquids' measured tensions to the calculated surface energies. On 46 pairs, changes were 0.73 J/m² off, against 0.84 for predicting none, but changes of substrate alone were no better than predicting none, and Fe, Co and Ni on silica came out about 1 J/m² too low. So the least change is supported only for a change of metal. A single contact angle, fitted to all pairs, does better, at 0.60. Pairs that reacted in the laboratory were left out, though some are allowed here, such as Ti on MgO. The angle was not scored, and the height and the barrier are unchecked. Three pairs that were found later, on Y₂O₃ and BaTiO₃, were missed by 0.4 to 0.6 J/m², and leave those figures nearly as they are. Only 16 of the listed crystals were compared, so the rest are unchecked, as are films of Sb, Bi and compounds.", "properties": {"work of adhesion": {"bar": "missed, with an error in a change of 0.73 J/m² where at most 0.45 was allowed, and 73% of signs right where 80% were needed", "least_change_taken_as_resolved": "0.8 J/m²"}}, "failed": {"a work of adhesion's change between two substrates": "an error in a change of 0.68 J/m², against a bar of 0.45 and 0.60 for predicting no change"}}, "warnings": ["This face's ending names its highest atoms, or an ionic crystal's highest cation, which needn't make up its whole outer plane."], "work_of_adhesion_J_per_m2": 0.92, "work_to_part_J_per_m2": 0.92, "work_to_part_before_sides_relax_J_per_m2": 1.03, "work_to_part_by_PET_MAD_J_per_m2": 0.55, "contact_angle_degrees": 105, "metal_surface_energy_J_per_m2": 1.24, "ceramic_surface_energy_mean_of_both_faces_J_per_m2": 1.48, "first_layer_above_highest_ceramic_atom_angstrom": 2.35, "first_layer_to_nearest_ceramic_atom": {"Ag–Ca": {"least_angstrom": 4.55, "mean_angstrom": 4.94}, "Ag–O": {"least_angstrom": 2.36, "mean_angstrom": 2.93}, "Ag–Zr": {"least_angstrom": 3.02, "mean_angstrom": 3.26}}, "in_the_top_angstrom_of_a_cell_of_the_bare_face": "4 O and 2 Zr", "area_angstrom2": 96.1, "film_principal_strains": [0.0615, -0.0319], "angle_as_laid_between_film_shortest_in_plane_bond_and_face_shortest_repeat_degrees": 8.4, "k_mesh": [3, 2, 1], "electron_barrier_with_HSE06_edges_eV": 2.35, "ceramic_HSE06_gap_on_its_mesh_eV": 5.66, "barrier_range_over_the_middle_atoms_eV": 0.13, "barrier_definition": "The bulk's HSE06 conduction edge, lined up on the electrostatic potential at the slab's middle atoms, less the slab's r²SCAN+rVV10 Fermi level. The range is the span of those atoms' line-ups. That span is between single sites of a thin, relaxed slab, and isn't the mean's error. In 173 test designs the innermost atoms alone moved the mean by at most about 0.25 eV.", "bulk_HSE06_and_r2SCAN_edges_seconds_on_16_CPUs": 69, "crystals": ["CaZrO₃ is indexed in Pnma, with a = 5.755 Å, b = 7.991 Å, c = 5.565 Å, as DFT relaxed it. It started from the Crystallography Open Database's entry 1532747, which PET-MAD relaxed first."], "structure_relaxed_by_PET_MAD": {"cell_angstrom": [[5.565, 5.755, 0.0], [-11.13, 5.755, 0.0], [0.0, 0.0, 34.826]], "elements": ["Ca", "Ca", "Ca", "Ca", "Ca", "Ca", "O", "O", "O", "O", "O", "O", "O", "O", "O", "O", "O", "O", "Zr", "Zr", "Zr", "Zr", "Zr", "Zr", "O", "O", "O", "O", "O", "O", "Ca", "Ca", "Ca", "Ca", "Ca", "Ca", "O", "O", "O", "O", "O", "O", "O", "O", "O", "O", "O", "O", "Zr", "Zr", "Zr", "Zr", "Zr", "Zr", "O", "O", "O", "O", "O", "O", "Ca", "Ca", "Ca", "Ca", "Ca", "Ca", "O", "O", "O", "O", "O", "O", "O", "O", "O", "O", "O", "O", "Zr", "Zr", "Zr", "Zr", "Zr", "Zr", "O", "O", "O", "O", "O", "O", "Ca", "Ca", "Ca", "Ca", "Ca", "Ca", "O", "O", "O", "O", "O", "O", "O", "O", "O", "O", "O", "O", "Zr", "Zr", "Zr", "Zr", "Zr", "Zr", "O", "O", "O", "O", "O", "O", "Ag", "Ag", "Ag", "Ag", "Ag", "Ag", "Ag", "Ag", "Ag", "Ag", "Ag", "Ag", "Ag", "Ag", "Ag", "Ag", "Ag", "Ag", "Ag", "Ag", "Ag", "Ag", "Ag", "Ag", "Ag", "Ag", "Ag", "Ag", "Ag", "Ag", "Ag", "Ag", "Ag", "Ag", "Ag", "Ag", "Ag", "Ag", "Ag", "Ag", "Ag", "Ag", "Ag", "Ag", "Ag", "Ag", "Ag", "Ag", "Ag", "Ag", "Ag", "Ag"], "positions_angstrom": [[-2.648, 6.112, 5.663], [-8.213, 6.112, 5.663], [2.917, 6.112, 5.663], [-5.7, 8.99, 5.663], [-0.135, 3.235, 5.663], [-5.7, 3.235, 5.663], [-2.242, 8.337, 5.5], [-7.806, 8.337, 5.5], [-2.242, 2.582, 5.5], [-6.106, 5.46, 5.5], [5.023, 5.46, 5.5], [-0.542, 5.46, 5.5], [-3.823, 10.406, 7.01], [1.742, 4.65, 7.01], [-3.823, 4.65, 7.01], [-4.525, 7.528, 7.01], [1.04, 1.773, 7.01], [1.04, 7.528, 7.01], [-2.801, 8.65, 7.43], [2.763, 2.894, 7.43], [-2.801, 2.894, 7.43], [-5.546, 5.772, 7.43], [-11.111, 5.772, 7.43], [0.019, 5.772, 7.43], [-1.744, 6.832, 7.862], [-7.308, 6.832, 7.862], [-1.744, 1.076, 7.862], [-6.604, 3.954, 7.862], [-6.604, 9.709, 7.862], [-1.039, 3.954, 7.862], [-8.279, 5.451, 9.476], [2.85, 5.451, 9.476], [-2.714, 5.451, 9.476], [-0.068, 8.329, 9.476], [-5.633, 8.329, 9.476], [-0.068, 2.574, 9.476], [-3.382, 8.876, 9.471], [2.183, 3.121, 9.471], [-3.382, 3.121, 9.471], [-4.966, 5.999, 9.471], [-10.53, 5.999, 9.471], [0.599, 5.999, 9.471], [-6.661, 4.028, 11.0], [-6.661, 9.783, 11.0], [-1.097, 4.028, 11.0], [-1.686, 6.906, 11.0], [-7.251, 6.906, 11.0], [-1.686, 1.15, 11.0], [-5.562, 5.753, 11.458], [-5.562, 11.509, 11.458], [0.003, 5.753, 11.458], [-2.786, 8.631, 11.458], [2.779, 2.876, 11.458], [-2.786, 2.876, 11.458], [-4.469, 7.484, 11.929], [1.096, 1.729, 11.929], [1.096, 7.484, 11.929], [-3.878, 10.362, 11.929], [1.687, 4.607, 11.929], [-3.878, 4.607, 11.929], [-2.867, 6.051, 13.481], [-8.432, 6.05, 13.484], [2.695, 6.053, 13.483], [-5.481, 8.928, 13.477], [0.081, 3.175, 13.48], [-5.485, 3.175, 13.483], [-2.176, 8.386, 13.477], [-7.741, 8.389, 13.478], [-2.174, 2.634, 13.475], [-6.176, 5.511, 13.476], [4.951, 5.504, 13.475], [-0.606, 5.511, 13.481], [-3.905, 10.332, 15.006], [1.666, 4.583, 15.014], [-3.902, 4.582, 15.002], [-4.45, 7.456, 15.002], [1.112, 1.7, 15.002], [1.115, 7.458, 15.006], [-2.772, 8.64, 15.464], [2.791, 2.882, 15.463], [-2.773, 2.889, 15.46], [-5.582, 5.764, 15.464], [-0.019, 0.006, 15.459], [-0.015, 5.763, 15.468], [-1.688, 6.902, 15.944], [-7.264, 6.896, 15.935], [-1.693, 1.147, 15.934], [-6.659, 4.021, 15.934], [-6.67, 9.781, 15.953], [-1.094, 4.025, 15.941], [-8.258, 5.489, 17.569], [2.882, 5.484, 17.552], [-2.691, 5.5, 17.571], [-0.108, 8.372, 17.567], [-5.673, 8.374, 17.582], [-0.116, 2.61, 17.566], [-3.376, 8.857, 17.494], [2.168, 3.102, 17.493], [-3.383, 3.119, 17.486], [-4.983, 5.992, 17.491], [-10.55, 5.975, 17.488], [0.601, 5.993, 17.506], [-6.756, 4.175, 18.975], [-6.78, 9.924, 18.994], [-1.187, 4.179, 18.975], [-1.6, 7.056, 18.982], [-7.175, 7.046, 18.969], [-1.614, 1.293, 18.961], [-5.515, 5.744, 19.438], [-11.089, 5.739, 19.43], [0.058, 5.746, 19.445], [-2.848, 8.621, 19.446], [2.695, 2.848, 19.433], [-2.845, 2.876, 19.428], [-4.544, 7.576, 19.776], [1.022, 1.78, 19.792], [1.062, 7.567, 19.809], [-3.837, 10.438, 19.767], [1.696, 4.64, 19.832], [-3.821, 4.708, 19.764], [-0.757, 10.948, 22.369], [3.58, 14.082, 22.387], [2.302, 11.389, 22.131], [-2.327, 13.255, 22.335], [-3.679, 10.555, 22.184], [0.581, 13.61, 22.163], [-5.326, 12.845, 22.256], [-1.082, 15.893, 22.271], [-7.046, 15.024, 22.291], [-8.258, 12.418, 22.238], [-4.057, 15.549, 22.251], [-10.183, 14.48, 22.214], [-5.912, 17.636, 22.433], [0.701, 11.966, 24.583], [-0.581, 9.275, 24.673], [3.604, 12.359, 24.669], [-0.978, 14.187, 24.632], [-2.35, 11.495, 24.643], [1.926, 14.622, 24.599], [-3.993, 13.768, 24.612], [-5.271, 11.115, 24.585], [-5.709, 15.94, 24.666], [-6.993, 13.303, 24.63], [-2.711, 16.397, 24.621], [-8.763, 15.482, 24.572], [-9.975, 12.843, 24.623], [2.064, 12.898, 26.973], [0.78, 10.242, 26.973], [-0.504, 7.586, 26.973], [0.352, 15.112, 26.973], [-0.932, 12.455, 26.973], [-2.216, 9.799, 26.973], [-2.644, 14.669, 26.973], [-3.928, 12.013, 26.973], [-4.356, 16.882, 26.973], [-5.64, 14.226, 26.973], [-6.925, 11.57, 26.973], [-7.353, 16.44, 26.973], [-8.637, 13.784, 26.973], [-0.789, 10.832, 29.326], [3.491, 13.931, 29.326], [2.207, 11.275, 29.326], [-2.501, 13.046, 29.326], [-3.786, 10.389, 29.326], [0.495, 13.488, 29.326], [-5.498, 12.603, 29.326], [-1.217, 15.702, 29.326], [-7.21, 14.816, 29.326], [-8.494, 12.16, 29.326], [-4.214, 15.259, 29.326], [-10.206, 14.374, 29.326], [-5.926, 17.473, 29.326]]}, "structure_relaxed_by_DFT": {"cell_angstrom": [[5.565, 5.755, 0.0], [-11.13, 5.755, 0.0], [0.0, 0.0, 34.826]], "elements": ["Ca", "Ca", "Ca", "Ca", "Ca", "Ca", "O", "O", "O", "O", "O", "O", "O", "O", "O", "O", "O", "O", "Zr", "Zr", "Zr", "Zr", "Zr", "Zr", "O", "O", "O", "O", "O", "O", "Ca", "Ca", "Ca", "Ca", "Ca", "Ca", "O", "O", "O", "O", "O", "O", "O", "O", "O", "O", "O", "O", "Zr", "Zr", "Zr", "Zr", "Zr", "Zr", "O", "O", "O", "O", "O", "O", "Ca", "Ca", "Ca", "Ca", "Ca", "Ca", "O", "O", "O", "O", "O", "O", "O", "O", "O", "O", "O", "O", "Zr", "Zr", "Zr", "Zr", "Zr", "Zr", "O", "O", "O", "O", "O", "O", "Ca", "Ca", "Ca", "Ca", "Ca", "Ca", "O", "O", "O", "O", "O", "O", "O", "O", "O", "O", "O", "O", "Zr", "Zr", "Zr", "Zr", "Zr", "Zr", "O", "O", "O", "O", "O", "O", "Ag", "Ag", "Ag", "Ag", "Ag", "Ag", "Ag", "Ag", "Ag", "Ag", "Ag", "Ag", "Ag", "Ag", "Ag", "Ag", "Ag", "Ag", "Ag", "Ag", "Ag", "Ag", "Ag", "Ag", "Ag", "Ag", "Ag", "Ag", "Ag", "Ag", "Ag", "Ag", "Ag", "Ag", "Ag", "Ag", "Ag", "Ag", "Ag", "Ag", "Ag", "Ag", "Ag", "Ag", "Ag", "Ag", "Ag", "Ag", "Ag", "Ag", "Ag", "Ag"], "positions_angstrom": [[-2.648, 6.112, 5.663], [-8.213, 6.112, 5.663], [2.917, 6.112, 5.663], [-5.7, 8.99, 5.663], [-0.135, 3.235, 5.663], [-5.7, 3.235, 5.663], [-2.242, 8.337, 5.5], [-7.806, 8.337, 5.5], [-2.242, 2.582, 5.5], [-6.106, 5.46, 5.5], [5.023, 5.46, 5.5], [-0.542, 5.46, 5.5], [-3.823, 10.406, 7.01], [1.742, 4.65, 7.01], [-3.823, 4.65, 7.01], [-4.525, 7.528, 7.01], [1.04, 1.773, 7.01], [1.04, 7.528, 7.01], [-2.801, 8.65, 7.43], [2.763, 2.894, 7.43], [-2.801, 2.894, 7.43], [-5.546, 5.772, 7.43], [-11.111, 5.772, 7.43], [0.019, 5.772, 7.43], [-1.744, 6.832, 7.862], [-7.308, 6.832, 7.862], [-1.744, 1.076, 7.862], [-6.604, 3.954, 7.862], [-6.604, 9.709, 7.862], [-1.039, 3.954, 7.862], [-8.279, 5.451, 9.476], [2.85, 5.451, 9.476], [-2.714, 5.451, 9.476], [-0.068, 8.329, 9.476], [-5.633, 8.329, 9.476], [-0.068, 2.574, 9.476], [-3.382, 8.876, 9.471], [2.183, 3.121, 9.471], [-3.382, 3.121, 9.471], [-4.966, 5.999, 9.471], [-10.53, 5.999, 9.471], [0.599, 5.999, 9.471], [-6.661, 4.028, 11.0], [-6.661, 9.783, 11.0], [-1.097, 4.028, 11.0], [-1.686, 6.906, 11.0], [-7.251, 6.906, 11.0], [-1.686, 1.15, 11.0], [-5.562, 5.753, 11.458], [-5.562, 11.509, 11.458], [0.003, 5.753, 11.458], [-2.786, 8.631, 11.458], [2.779, 2.876, 11.458], [-2.786, 2.876, 11.458], [-4.469, 7.484, 11.929], [1.096, 1.729, 11.929], [1.096, 7.484, 11.929], [-3.878, 10.362, 11.929], [1.687, 4.607, 11.929], [-3.878, 4.607, 11.929], [-2.869, 6.057, 13.473], [-8.434, 6.056, 13.475], [2.692, 6.058, 13.477], [-5.478, 8.932, 13.47], [0.087, 3.18, 13.475], [-5.479, 3.181, 13.476], [-2.172, 8.394, 13.469], [-7.74, 8.397, 13.473], [-2.174, 2.643, 13.472], [-6.176, 5.52, 13.469], [4.95, 5.514, 13.47], [-0.605, 5.519, 13.475], [-3.906, 10.34, 14.992], [1.667, 4.588, 15.004], [-3.902, 4.587, 14.99], [-4.446, 7.462, 14.987], [1.114, 1.709, 14.995], [1.115, 7.468, 15.001], [-2.775, 8.644, 15.453], [2.792, 2.886, 15.457], [-2.775, 2.894, 15.455], [-5.575, 5.77, 15.455], [-0.014, 0.011, 15.451], [-0.01, 5.768, 15.46], [-1.68, 6.913, 15.94], [-7.251, 6.91, 15.938], [-1.687, 1.157, 15.934], [-6.666, 4.035, 15.93], [-6.672, 9.792, 15.954], [-1.101, 4.037, 15.943], [-8.238, 5.489, 17.552], [2.896, 5.484, 17.541], [-2.67, 5.5, 17.559], [-0.114, 8.372, 17.538], [-5.678, 8.372, 17.572], [-0.122, 2.615, 17.548], [-3.389, 8.86, 17.476], [2.161, 3.099, 17.485], [-3.396, 3.123, 17.481], [-4.957, 5.991, 17.477], [-10.527, 5.984, 17.474], [0.621, 5.996, 17.492], [-6.749, 4.17, 18.952], [-6.777, 9.919, 18.998], [-1.183, 4.177, 18.973], [-1.581, 7.054, 18.961], [-7.165, 7.042, 18.967], [-1.602, 1.293, 18.949], [-5.507, 5.742, 19.408], [-11.078, 5.74, 19.399], [0.065, 5.75, 19.419], [-2.833, 8.622, 19.407], [2.701, 2.848, 19.412], [-2.838, 2.873, 19.406], [-4.515, 7.561, 19.797], [1.044, 1.765, 19.85], [1.089, 7.551, 19.868], [-3.843, 10.423, 19.787], [1.689, 4.63, 19.85], [-3.827, 4.696, 19.828], [-0.738, 10.942, 22.33], [3.604, 14.081, 22.34], [2.326, 11.386, 22.076], [-2.314, 13.242, 22.3], [-3.657, 10.556, 22.139], [0.589, 13.599, 22.117], [-5.311, 12.848, 22.194], [-1.073, 15.883, 22.213], [-7.028, 15.022, 22.244], [-8.242, 12.414, 22.194], [-4.038, 15.547, 22.21], [-10.17, 14.464, 22.154], [-5.899, 17.635, 22.385], [0.714, 11.942, 24.504], [-0.56, 9.252, 24.578], [3.61, 12.342, 24.574], [-0.96, 14.171, 24.542], [-2.337, 11.474, 24.559], [1.932, 14.603, 24.511], [-3.984, 13.744, 24.526], [-5.266, 11.094, 24.491], [-5.694, 15.921, 24.57], [-6.973, 13.291, 24.54], [-2.69, 16.383, 24.535], [-8.751, 15.464, 24.485], [-9.957, 12.822, 24.535], [2.051, 12.893, 26.837], [0.767, 10.237, 26.837], [-0.518, 7.581, 26.837], [0.339, 15.107, 26.837], [-0.946, 12.451, 26.837], [-2.23, 9.794, 26.837], [-2.658, 14.664, 26.837], [-3.942, 12.008, 26.837], [-4.37, 16.878, 26.837], [-5.654, 14.222, 26.837], [-6.938, 11.565, 26.837], [-7.366, 16.435, 26.837], [-8.651, 13.779, 26.837], [-0.803, 10.827, 29.19], [3.478, 13.926, 29.19], [2.194, 11.27, 29.19], [-2.515, 13.041, 29.19], [-3.799, 10.385, 29.19], [0.481, 13.484, 29.19], [-5.512, 12.598, 29.19], [-1.231, 15.697, 29.19], [-7.224, 14.812, 29.19], [-8.508, 12.156, 29.19], [-4.227, 15.254, 29.19], [-10.22, 14.369, 29.19], [-5.94, 17.468, 29.19]]}, "run_times": ["search of a film's placings with PET-MAD (172 atoms): 138 s on 16 vCPUs (AMD EPYC).", "r²SCAN+rVV10 relaxation of a slab, 5 runs (52 to 172 atoms): 57 to 472 s each on 16 vCPUs (AMD EPYC).", "r²SCAN+rVV10 levels of a slab (172 atoms): 151 s on 16 vCPUs (AMD EPYC)."]}